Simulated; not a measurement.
{"step": "Ir(EtCp)(cod)* → Ir(cyclo[C(CHCH3)CHCHCHCH])(cod)* + H*", "abbreviations": {"EtCp": "ethylcyclopentadienyl, C7H9", "cod": "1,5-cyclooctadiene, C8H12"}, "face": "Ir(211)", "about": "Part of a network of reactions for the thermal atomic layer deposition of Ir on itself. The slab was cut from the crystal at rev-vdW-DF2's lattice (a = 3.859 Å), and is 8.5 Å thick, with its lowest 50% of atoms held. It has (111) terraces three atoms wide, between (100) steps. In rev-vdW-DF2's tests of this slab with Cl, CO and an adatom, a finer k-mesh than the energies' moved an energy of adsorption by up to 0.008 eV (0.4%), a wider cell (where the site was the same) by 0.009 eV (0.5%), and more held layers by 0.02 eV (1.2%), where the percentages are of those energies' mean size.", "method": "Plane-wave PAW DFT in our DFT code. rev-vdW-DF2 made the structures and vibrations, from starts that learned potentials proposed, and r²SCAN+rVV10, optB88-vdW and RPBE are single points on those structures. optB88-vdW is close kin to rev-vdW-DF2, so their agreement shows little, and RPBE has no dispersion, so it binds large fragments too weakly. A star marks what is adsorbed. Each fragment is alone in its cell on a clean face, where a film that grows is crowded and rough. Energies are electronic, with no zero-point energy unless they say so. The slab is Ir120, with its lowest 60 atoms held, in a cell of 1.82 nm² by 30 Å, with a dipole correction. Its k-mesh is 2×2 shifted for structures and 2×2 shifted for energies, which are extrapolated from a Gaussian smearing of 0.2 eV. Each energy had a search for lower electronic states. rev-vdW-DF2's also tested for a magnet, and the other methods have spin only where it found one. Wavenumbers are with the slab held still, so by the reduced mass the stretch of a bond to one of its atoms is too low, by up to about half where that atom is much the lighter. Reactants and products are each at their lowest found, and apart, from runs that aren't among those timed here. For a metal complex that any cycle doses, a whole silane, H2, O2, O3 and N2O, that is only among the forms in which it lands from the gas. Free molecules and solids were relaxed in rev-vdW-DF2 too, in cells and meshes of their own, and each method has one cutoff for them and the slab. Atoms count as bonded within 1.22 times the sum of their covalent radii plus 0.1 Å, and hollows of different stacking aren't told apart.", "search": "The learned potential PET-MAD began 18 scans and 40 guesses with the bonds half made, and refined the lowest, which it also tried at 24 other places. Another learned potential climbed from 32 copies of the lowest tops. A second search began from a low pose of Ir(EtCp)(cod)* that DFT had relaxed. DFT tried 4 of the lowest paths, and a lower one may exist. Moves between sites and conformers are taken to be faster than the step. One calculator jumped between all these structures, which is the likely cause of any warning on its trajectory's energy.", "known_errors": ["Against 15 barriers of small molecules on Ru, Rh, Ir and NiAl, derived from measurements (three are those of functionals that match molecular beams, one of them RPBE), the mean absolute error was 0.41 eV (46% of the mean size) in rev-vdW-DF2, 0.50 (55%) in r²SCAN+rVV10, 0.35 (39%) in optB88-vdW and 0.16 (18%) in RPBE. On average rev-vdW-DF2 put the 7 from the gas 0.56 eV (77%) too low, the 5 splittings on the surface 0.29 eV (31%) too low and the 3 recombinations 0.28 eV (22%) too high. In rev-vdW-DF2, 29 differences between them of over 0.2 eV (0.87 on average) were 58% off, and 86% had the right sign. So rev-vdW-DF2 missed our pass mark (0.2 eV and 25%, with differences under 50% off and 85% right in sign). RPBE met it. Trends between faces are barely tested. No measured case had a halogen, a precursor or a large ligand, or was on Mo or a silicide.", "In all 26 whole reactions that were checked against tabulated enthalpies (of metal halides, carbonyls and RuO₄), all four methods put the way from the gaseous precursor to the film too far uphill, by a mean 1.6 to 1.9 eV a molecule (47% to 57% of the mean size). Their spread doesn't show this error, and how it's shared among the steps is unknown.", "A random 162 steps were searched again on PET-MAD alone, about three times as hard and from another seed. In rev-vdW-DF2 its top was over 0.1 eV lower (about 14% of a typical barrier) in 24, and that much higher in 11. Only 10 of the lower ones were converged saddles that lead to the products, and those were at most 0.5 eV lower.", "As a test of the program alone, VASP made r²SCAN+rVV10 single points on the same structures for 1099 steps of smaller fragments without spin. Its barriers differed from our DFT code's by a mean 0.004 eV (0.6% of their mean size), and by at most 0.03."], "outcome": "The top is a saddle that was converged on DFT's forces, with a negative curvature along its mode. DFT relaxations from its two sides gave the structures before and after it. Those could stop at 0.05 eV/Å, so either may be a shelf and no true minimum.", "top_above_the_reactants_eV": {"rev-vdW-DF2": 0.73, "r²SCAN+rVV10": 0.7, "optB88-vdW": 0.81, "RPBE": 0.81, "range": "0.11 eV, 14% of their mean size (0.11 eV without RPBE)"}, "top_above_the_free_molecule_eV": {"rev-vdW-DF2": -3.62, "r²SCAN+rVV10": -4.44, "optB88-vdW": -3.35, "RPBE": 0.2, "range": "4.64 eV, 160% of their mean size (1.09 eV without RPBE)", "signs": "differ, but only by RPBE's"}, "reaction_energy_eV": {"rev-vdW-DF2": -1.11, "r²SCAN+rVV10": -1.17, "optB88-vdW": -1.12, "RPBE": -1.41, "range": "0.30 eV, 25% of their mean size (0.06 eV without RPBE)", "signs": "agree"}, "rates": {"about": "By transition-state theory, at kT/h over the highest in free energy of the top and the two sides, with no tunnelling, diffusion or count of equivalent paths. Where two fragments meet, a constant is per site, and is to be multiplied by both coverages. The adsorbate's atoms vibrate harmonically on a rigid slab, with imaginary modes and those under 50 cm⁻¹ raised to that, which understates the entropy of what is loosely bound.", "°C": [200, 300, 400], "forward": {"rev-vdW-DF2_zero_point_change_to_the_top_eV": -0.12, "rev-vdW-DF2_prefactor_over_the_top_at_300_°C_per_s": "1.2e+13", "log10_rate_constant_per_s": {"rev-vdW-DF2": [6.5, 7.7, 8.6], "r²SCAN+rVV10": [6.8, 8.0, 8.8], "optB88-vdW": [5.7, 7.1, 8.0], "RPBE": [5.6, 7.0, 8.0], "range": [1.2, 1.0, 0.8], "range_without_RPBE": [1.1, 0.9, 0.8]}}, "backward": {"rev-vdW-DF2_zero_point_change_to_the_top_eV": 0.04, "rev-vdW-DF2_prefactor_over_the_top_at_300_°C_per_s": "8.3e+12", "log10_rate_constant_per_s": {"rev-vdW-DF2": [-7.1, -3.6, -1.1], "r²SCAN+rVV10": [-7.4, -3.8, -1.3], "optB88-vdW": [-8.0, -4.3, -1.7], "RPBE": [-11.2, -6.9, -4.0], "range": [4.1, 3.3, 2.9], "range_without_RPBE": [0.9, 0.7, 0.6]}}, "from_the_gas": {"about": "Of an ideal gas that is trapped at every collision, and then either leaves or takes this step, on 15 sites a nm².", "collisions_per_site_and_s_at_10_Pa": [4100.0, 3700.0, 3400.0], "log10_chance_per_collision": {"rev-vdW-DF2": [0.0, 0.0, 0.0], "r²SCAN+rVV10": [0.0, 0.0, 0.0], "optB88-vdW": [0.0, 0.0, 0.0], "RPBE": [-7.7, -7.6, -7.5], "range": [7.7, 7.6, 7.5], "range_without_RPBE": [0.0, 0.0, 0.0]}}}, "in_rev-vdW-DF2": {"apart": {"Ir(EtCp)(cod)*": "Ir to 5 Ir; C to 1 Ir (×5)", "Ir(cyclo[C(CHCH3)CHCHCHCH])(cod)*": "Ir to 5 Ir; C to 1 Ir (×8)", "H*": "H to 2 Ir"}, "along_the_path": {"before": {"eV_against_the_top_on_the_structures_mesh": -0.74, "parting_C6–H8_Å": 1.1, "bonded": "Ir to 5 Ir; C to 1 Ir (×5)"}, "top": {"eV_against_the_top_on_the_structures_mesh": 0.0, "parting_C6–H8_Å": 1.56, "bonded": "Ir to 5 Ir; C to 1 Ir (×6); H to 1 Ir"}, "after": {"eV_against_the_top_on_the_structures_mesh": -0.52, "parting_C6–H8_Å": 2.88, "bonded": "Ir to 5 Ir; C to 1 Ir (×6); H to 3 Ir"}}, "at_the_top": {"bonds_to_the_slab_Å": {"Ir1–Ir(s)": [2.67, 2.71, 2.79, 2.8, 2.82], "C6–Ir(s)": [2.3], "H8–Ir(s)": [1.68], "C9–Ir(s)": [2.11], "C10–Ir(s)": [2.23], "C12–Ir(s)": [2.14], "C16–Ir(s)": [2.21], "C28–Ir(s)": [2.14]}, "own_bonds_Å": {"C2–C6": 1.51, "C6–C9": 1.45, "C9–C10": 1.48, "C10–C12": 1.51, "Ir1–C14": 2.15, "C12–C14": 1.54, "C9–C16": 1.47, "C14–C16": 1.5, "Ir1–C18": 2.2, "Ir1–C20": 2.2, "C18–C20": 1.42, "C20–C22": 1.5, "C22–C25": 1.54, "C25–C28": 1.51, "Ir1–C30": 2.23, "C28–C30": 1.49, "C30–C32": 1.53, "C18–C35": 1.52, "C32–C35": 1.54}, "bader_charge_e": -0.1, "bader_charges_e": {"Ir1": 0.32, "C2": 0.01, "C6": -0.04, "C9": -0.09, "C10": -0.07, "C12": -0.09, "C14": -0.08, "C16": -0.08, "C18": -0.07, "C20": -0.09, "C22": 0.03, "C25": 0.04, "C28": -0.1, "C30": -0.09, "C32": 0.04, "C35": 0.05}, "work_function_eV": {"clean": 5.53, "with_it": 4.26}, "d_band_centre_of_the_bonded_atoms_when_clean_eV": -2.12, "largest_move_of_a_slab_atom_Å": 0.19, "wavenumbers_cm-1": "735i 73 83 98 113 124 130 132 141 161 165 192 199 222 238 261 283 288 330 338 344 362 379 419 435 457 463 505 526 578 594 627 633 683 684 731 757 771 794 826 845 850 852 857 897 911 921 937 946 957 965 972 985 1001 1002 1006 1016 1048 1060 1069 1084 1093 1115 1142 1159 1168 1177 1198 1205 1211 1220 1245 1252 1258 1283 1294 1310 1317 1325 1328 1350 1361 1386 1391 1411 1414 1429 1431 1438 1451 1883 2629 2812 2850 2879 2893 2897 2908 2909 2921 2934 2945 2951 2958 2972 2975 2979 2986 2994 3015 3019", "structure_Å": "Ir1 0.00 0.00 0.99; C2 -0.25 -6.34 2.73; H3 0.53 -6.70 2.03; H4 0.25 -6.17 3.71; H5 -0.99 -7.14 2.88; C6 -0.89 -5.06 2.28; H7 -1.63 -4.66 2.99; H8 -2.10 -5.48 1.39; C9 -0.14 -4.01 1.61; C10 1.22 -4.05 1.04; H11 1.84 -4.92 1.32; C12 1.85 -2.70 1.28; H13 2.72 -2.74 1.95; C14 0.74 -1.81 1.87; H15 1.02 -1.54 2.90; C16 -0.52 -2.61 1.82; H17 -1.22 -2.48 2.65; C18 1.05 0.94 2.67; H19 2.11 0.75 2.53; C20 0.47 1.96 1.87; H21 1.23 2.45 1.20; C22 -0.58 2.96 2.24; H23 -0.75 3.58 1.35; H24 -0.12 3.64 2.99; C25 -1.95 2.48 2.76; H26 -2.70 3.26 2.51; H27 -1.94 2.41 3.86; C28 -2.41 1.14 2.21; H29 -3.47 0.96 2.47; C30 -1.53 0.00 2.60; H31 -2.15 -0.90 2.48; C32 -0.87 -0.05 3.98; H33 -0.73 -1.11 4.25; H34 -1.58 0.35 4.73; C35 0.48 0.67 4.06; H36 0.39 1.64 4.58; H37 1.20 0.08 4.64; Ir(s) -0.17 1.22 -1.39; Ir(s) 0.38 -1.45 -1.36; Ir(s) 2.28 0.30 -0.66; Ir(s) -1.78 -1.98 0.11; Ir(s) -2.43 0.82 0.09; Ir(s) -1.42 -4.70 0.07; Ir(s) 0.95 -4.18 -1.18; Ir(s) 2.81 -2.35 -0.61"}}, "notes": ["Whatever has over nine atoms other than H is in a wider cell than the rest. Each energy is taken against its own cell's clean slab."], "doubts": ["Some of these results are doubtful; see the notes after them."], "notes_on_the_results": {"doubts": ["Ir(EtCp)(cod)* has a ring that lies on the slab, and holds its Ir by only one carbon, so it's well on the way to splitting.", "Ir(cyclo[C(CHCH3)CHCHCHCH])(cod)* has a ring that lies on the slab, and holds its Ir by only one carbon, so it's well on the way to splitting."]}, "run_times": ["a search for a fragment's poses with the learned potential PET-MAD (157 atoms): 911 s on 16 vCPUs (AMD EPYC).", "a search for a step's saddles with the learned potential PET-MAD, 2 runs (157 atoms): 1,600 to 2,783 s each on 16 vCPUs (AMD EPYC, Intel Xeon).", "rev-vdW-DF2 search for a saddle and its ends in our DFT code, with the learned potential PET-MAD choosing the steps, 2 runs (157 atoms): 3,379 to 4,064 s each on 16 vCPUs (AMD EPYC, Intel Xeon).", "rev-vdW-DF2 relaxation of a slab in our DFT code (120 atoms): 117 s on 16 vCPUs (AMD EPYC).", "rev-vdW-DF2 single point on a slab in our DFT code, with a search for lower electronic states, 3 runs (120 to 157 atoms): 68 to 788 s each on 16 vCPUs (AMD EPYC, Intel Xeon).", "r²SCAN+rVV10 single point on a slab in our DFT code, with a search for lower electronic states, 2 runs (120 to 157 atoms): 256 to 660 s each on 16 vCPUs (AMD EPYC, Intel Xeon).", "optB88-vdW single point on a slab in our DFT code, with a search for lower electronic states, 2 runs (120 to 157 atoms): 85 to 116 s each on 16 vCPUs (AMD EPYC).", "RPBE single point on a slab in our DFT code, with a search for lower electronic states, 2 runs (120 to 157 atoms): 68 to 138 s each on 16 vCPUs (AMD EPYC, Intel Xeon).", "searches for saddles and their ends with a learned potential, and not DFT (157 atoms): 33 s on one shared H100.", "rev-vdW-DF2 force constants of an adsorbate by finite differences in our DFT code, 7 runs (157 atoms): 1,441 to 2,462 s each on 16 vCPUs (AMD EPYC, Intel Xeon)."]}